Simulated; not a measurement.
{"formula": "CaNiAl6", "space_group": "P4/mmm", "property": "surface energy and work function", "of": {"face": "(0 0 1)", "termination": "half a plane of Ca, with Al at 1.27 Å beneath it as cut"}, "method": {"name": "r²SCAN on a slab", "program": "dft", "known_error": "In our r²SCAN tests, work functions were 0.2 eV too low on average and up to 0.7 (37 faces of 16 crystals), and five elements' mean surface energies within 21% of measurement; compounds' are untested."}, "notes": ["The surface stress is rough: in our test on one face of a metal, it went from 0.8 to 1.9 N/m with the mesh and the thickness.", "The cut leaves half of one plane on each side, and a face that ends in a whole plane can have very different values.", "The cut breaks 46.5 Ca–Al (3.19 to 3.58 Å) and 5.8 Al–Al (2.53 Å) bonds per nm², for the two new faces together.", "The slab is bare and stoichiometric. A learned potential (PET-OMat) chose its cut and starting positions, from which r²SCAN relaxed it. A reconstruction may have been missed, and no other thickness was tried."], "structure": {"cell": {"a": 4.148, "c": 8.51}, "sites": [["Ca", "1a", 0, 0, 0], ["Ni", "1b", 0, 0, 0.5], ["Al", "2h", 0.5, 0.5, 0.1488], ["Al", "4i", 0, 0.5, 0.3426]], "relaxed_in": "r²SCAN", "starting_structure": "a calculated one from the Alexandria database", "slab": {"atoms": 32, "thickness_A": 17.0, "surface_cell": {"a": 4.15, "b": 8.3, "gamma": 90.0}}}, "values": {"surface_energy_J_per_m2": 1.06, "work_function_eV": 3.42, "tensile_surface_stress_averaged_over_directions_N_per_m": 2.6, "outer_atoms_move_out_from_slab_middle_A": {"Ca": -0.39}}, "ground_state": {"method": "r²SCAN", "program": "dft", "energy_above_hull_meV_per_atom": 13, "magnetic_order": "none"}, "run_times": {"this_property": ["The learned potential PET-OMat, first guess at the structure, which DFT may not use (8 atoms): 7 s on 4 vCPUs (AMD EPYC).", "The learned potential PET-OMat, screening and relaxations of candidate slabs, 3 runs (at most 112 atoms): from 37 s (1 face) to 5.5 min (12 faces) on 16 vCPUs, summing to 7.0 min.", "r²SCAN relaxation in a fixed cell, 3 runs (cell with vacuum): from 38 s (32 atoms, 45 k-points, 5 steps) to 66 s (32 atoms, 36 k-points, 5 steps) on 16 vCPUs, summing to 2.5 min.", "r²SCAN single point, 4 runs: from 17 s (16 atoms, 784 k-points) to 72 s (32 atoms, 98 k-points, cell with vacuum) on 16 vCPUs (Intel Xeon), summing to 3.5 min.", "r²SCAN single point, 2 runs (8 atoms): 24 s (1,568 k-points) and 33 s (1,540 k-points) on 4 vCPUs (AMD EPYC).", "Together these used 3.5 vCPU-hours.", "These runs were for 3 cuts of its faces together."]}}